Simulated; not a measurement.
{"formula": "BaSnO3", "space_group": "Pm-3m", "property": "dielectric response", "method": {"name": "r²SCAN perturbation theory, at 0 K", "program": "dft", "known_error": "In our tests against measurements, in r²SCAN, electronic permittivities of main-group and closed-shell compounds were typically 4% too high (65 crystals), and static ones under 20 were 4% off (85, mostly measured at room temperature)."}, "notes": ["The indices and the reflectance, at normal incidence, hold well below the gap and above the vibrations, and the polarisability is by Clausius and Mossotti's relation.", "Tensors have x along a and y in the plane of a and b, and a Born tensor is that of the atom at its site's listed position, with a row for each direction of the field.", "The listed frequencies are harmonic, at Γ and transverse, with each degenerate set given once. Stability away from Γ wasn't calculated.", "The values leave out spin–orbit coupling.", "The remaining notes are on the crystal's structure and ground state.", "The gap of an oxide of Zn, Cd, In or tetravalent Sn in r²SCAN is often half the real one."], "structure": {"cell": {"a": 4.131}, "sites": [["Ba", "1a", 0, 0, 0], ["Sn", "1b", 0.5, 0.5, 0.5], ["O", "3c", 0, 0.5, 0.5]], "relaxed_in": "r²SCAN", "starting_structure": "a calculated one from the Open Quantum Materials Database"}, "values": {"static_permittivity": 18.3, "electronic_permittivity": 4.35, "ionic_permittivity": 14.0, "refractive_index": 2.09, "principal_refractive_indices": [2.085, 2.085, 2.085], "birefringence": 0.0, "reflectance_below_the_gap": 0.124, "electronic_polarisability_Å3_per_formula_unit": 8.88, "static_permittivity_tensor": [[18.3, 0, 0], [0, 18.3, 0], [0, 0, 18.3]], "electronic_permittivity_tensor": [[4.35, 0, 0], [0, 4.35, 0], [0, 0, 4.35]], "born_charges_e": [{"site": "Ba", "mean": 2.74}, {"site": "Sn", "mean": 4.44}, {"site": "O", "mean": -2.39, "tensor": [[-3.35, 0, 0], [0, -1.92, 0], [0, 0, -1.92]]}], "infrared_active_frequencies_cm-1": [132, 247, 615], "permittivity_that_each_adds": [4.86, 8.09, 1.02], "other_optical_frequencies_cm-1": [230], "highest_polar_longitudinal_frequency_cm-1": 710}, "measured": ["The measured electronic permittivity is about 4.3, for light of 0.75 eV, at room temperature, by spectroscopic ellipsometry, on a single crystal (Luo et al., arXiv:1204.4657, 2012).", "Measured: electronic permittivity 3.39 (single crystal, 298 K, melt-grown, ellipsometry).", "Measured: electronic permittivity 3.3 (cubic perovskite, single crystal).", "Measured: electronic permittivity 3.3 (single crystal, 298 K, flux-grown).", "Measured: highest zone-centre phonon 723 cm⁻¹ (cubic perovskite, single crystal, LO3 mode, flux-grown, far-IR spectroscopy).", "Measured: refractive index 1.94 (single crystal, at 1000 nm, melt-grown).", "Measured: refractive index 1.94 (cubic perovskite, single crystal, at 1000 nm).", "Measured: refractive index 1.92 (single crystal, at 1800 nm, melt-grown).", "Measured: static permittivity 18 (cubic perovskite).", "Measured: static permittivity 18 (perovskite, 298 K).", "Measured: static permittivity 20 (perovskite, ceramic, 293 K, at 1 MHz)."], "ground_state": {"method": "r²SCAN", "program": "dft", "energy_above_hull_meV_per_atom": 0, "magnetic_order": "none"}, "notes_on_the_results": {"notes": ["Of the 14.0 that the ions add to the mean permittivity, 8.09 comes from the vibration at 247 cm⁻¹ (kinetic energy 74% O and 26% Sn) and 4.86 from that at 132 cm⁻¹ (55% Ba, 30% Sn and 15% O). The polar vibrations' mean frequency, weighted by what each adds and taken over inverse squares, is 183 cm⁻¹.", "The lowest optical vibration's kinetic energy is 55% Ba, 30% Sn and 15% O, and the highest one's 95% O.", "The structure's symmetry forbids piezoelectricity.", "The remaining notes are on the crystal's structure and ground state.", "The crystal's relaxation began in space group Pnma with 20 atoms in the primitive cell, and ended within 0.03 Å of the higher symmetry of space group Pm-3m."]}, "run_times": {"this_property": ["r²SCAN DFPT Γ-point phonons, permittivity and Born charges with their ground state (5 atoms, 256 k-points, further k-points of its own for the field's response): 32 s on 4 vCPUs (AMD EPYC)."]}}